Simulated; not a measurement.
{"formula": "C3H5LiO2", "space_group": "P2_1/c", "property": "electronic permittivity and Born charges", "method": {"name": "HSE06 perturbation theory, with the ions held, on the structure from r²SCAN+rVV10", "program": "dft", "known_error": "In our tests of HSE06 on 19 crystals without moments, the electronic permittivity was typically 2% from the measured one, and at worst 35% too low, but no tested crystal was molecular or hydrogen-bonded."}, "notes": ["The indices and the reflectance, at normal incidence, hold well below the gap and above the vibrations, and the polarisability is by Clausius and Mossotti's relation. A single permittivity is a mean over directions, and the single index and the reflectance follow from the mean electronic permittivity. The principal indices are listed lowest first, and the birefringence is their spread.", "Tensors have x along a and y in the plane of a and b, and a Born tensor is that of the atom at its site's listed position, with a row for each direction of the field. An element's sites are numbered in the structure's order.", "The structure's stability wasn't tested in HSE06.", "The remaining notes are on the crystal's structure and ground state.", "The gap in r²SCAN+rVV10 is typically 20 to 30% too narrow, by our tests."], "structure": {"cell": {"a": 9.455, "b": 4.931, "c": 8.365, "beta": 93.25}, "sites": [["Li", "4e", 0.0061, 0.1001, 0.3553], ["H", "4e", 0.2147, 0.1639, 0.133], ["H", "4e", 0.3188, 0.7027, 0.2007], ["H", "4e", 0.3194, 0.1903, 0.9696], ["H", "4e", 0.4268, 0.7276, 0.0368], ["H", "4e", 0.4525, 0.5453, 0.6997], ["C", "4e", 0.1512, 0.5932, 0.4413], ["C", "4e", 0.2675, 0.0424, 0.0439], ["C", "4e", 0.3725, 0.6541, 0.6254], ["O", "4e", 0.0868, 0.0472, 0.833], ["O", "4e", 0.1214, 0.6624, 0.9678]], "relaxed_in": "r²SCAN+rVV10", "starting_structure": "a measured one from the Crystallography Open Database"}, "values": {"electronic_permittivity": 2.23, "refractive_index": 1.49, "principal_refractive_indices": [1.442, 1.517, 1.521], "birefringence": 0.079, "reflectance_below_the_gap": 0.039, "electronic_polarisability_Å3_per_formula_unit": 6.76, "electronic_permittivity_tensor": [[2.19, 0, 0.12], [0, 2.3, 0], [0.12, 0, 2.2]], "born_charges_e": [{"site": "Li", "mean": 1.08, "tensor": [[0.99, 0.05, 0.02], [-0.16, 1.16, -0.01], [-0.01, 0.15, 1.09]]}, {"site": "H1", "mean": 0.07, "tensor": [[-0.01, 0.06, 0.01], [0.04, 0.12, -0.02], [-0.02, 0.02, 0.08]]}, {"site": "H2", "mean": 0.01, "tensor": [[0.03, -0.01, 0.03], [-0.06, -0.03, 0.1], [0.07, 0.11, 0.01]]}, {"site": "H3", "mean": 0.01, "tensor": [[0.02, -0.04, 0.03], [-0.09, 0.02, 0.13], [-0.01, 0.11, -0.01]]}, {"site": "H4", "mean": -0.02, "tensor": [[0, 0.13, 0.11], [0.1, 0, -0.09], [0.05, -0.05, -0.05]]}, {"site": "H5", "mean": -0.01, "tensor": [[-0.05, 0.06, -0.14], [0.02, 0.03, 0.05], [-0.12, 0.06, 0]]}, {"site": "C1", "mean": 1.65, "tensor": [[1.13, -0.27, 0.72], [-0.17, 2.3, 0.62], [0.75, 0.64, 1.52]]}, {"site": "C2", "mean": -0.09, "tensor": [[-0.04, -0.22, -0.18], [-0.12, -0.1, -0.18], [-0.1, -0.21, -0.12]]}, {"site": "C3", "mean": 0.05, "tensor": [[0.04, 0, -0.01], [-0.01, 0.03, -0.06], [-0.05, -0.02, 0.08]]}, {"site": "O1", "mean": -1.41, "tensor": [[-1.14, 0.17, -0.48], [0.4, -1.43, 0.65], [-0.56, 0.43, -1.65]]}, {"site": "O2", "mean": -1.35, "tensor": [[-0.97, -0.28, -0.11], [-0.54, -2.11, 0.08], [0, 0.39, -0.96]]}]}, "ground_state": {"method": "r²SCAN+rVV10", "program": "dft", "energy_above_hull_meV_per_atom": 58, "magnetic_order": "none"}, "notes_on_the_results": {"notes": ["Light that passes straight through the layers has indices of 1.475 and 1.517, which differ by 0.042.", "The remaining notes are on the crystal's structure and ground state.", "Its volume ends 5% smaller than in the measured structure from which it began. The calculation leaves out thermal and zero-point expansion."]}, "run_times": {"this_property": ["HSE06 single point (44 atoms, 12 k-points): 18 s on 16 vCPUs (Intel Xeon).", "HSE06 DFPT permittivity and Born charges with their ground state (44 atoms, 12 k-points, further k-points of its own for the field's response): 50 s on 16 vCPUs (AMD EPYC).", "Together these used 18 vCPU-minutes."]}}